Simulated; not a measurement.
{"formula": "Ta4AuC2S", "space_group": "P-6m2", "property": "orbital make-up of the electronic states", "method": {"name": "r²SCAN, with Löwdin's projections of the states", "program": "our DFT code", "known_error": "In our tests on 61 crystals, our DFT code and VASP agreed within 0.05 eV on a centre and 1 point on a share nine times in ten, but another choice of orbitals often changes a share by 10 to 60% of itself, and typically moves a centre by 0.1 eV, or by 0.3 for an early metal's d and 0.7 for a metal's p."}, "notes": ["Our DFT code projects the states on free atoms' orbitals, made orthogonal by Löwdin's method, and our own script averages over energy, so counts and shares are approximate.", "A shell's centre is the mean energy of the middle 80% of its filled states, over all its element's atoms, and its marks are the means around their 10% and 90% points. Its count includes its share of the bonds, so a formally empty shell has one too.", "Energies are from the Fermi level, and states are counted down to −12 eV, or −17 for Ta 5d, C 2p and S 3p. A shell may have gaps between its marks, so its centre is a mean and needn't be a level. Weight in a distant band can pull a mark far out, and the centre too.", "Densities of states are of both spins, and are converged to about 5%, except beside narrow peaks and in dips. Those at the Fermi level are averaged over about 0.1 eV, so beside a steep edge they take in its tail.", "The rest of the states lies in shells that aren't named, such as most elements' outer s, or in no orbital, as between the atoms. Most metals' empty p shells aren't projected on, so their neighbours' counts and shares take in part of that weight.", "These states are calculated without spin–orbit coupling, which would split Au 5d and Ta 5d."], "structure": {"cell": {"a": 3.247, "c": 12.411}, "sites": [["Ta", "2g", 0, 0, 0.3578], ["Ta", "2h", "1/3", "2/3", 0.1765], ["Au", "1a", 0, 0, 0], ["C", "2i", "2/3", "1/3", 0.264], ["S", "1d", "1/3", "2/3", 0.5]], "relaxed_in": "r²SCAN", "starting_structure": "a calculated one from the Open Quantum Materials Database"}, "values": {"filled_shells": {"Ta 5d": {"electrons_per_atom": 3.9, "centre_eV": -4.06, "lower_mark_eV": -9.5, "upper_mark_eV": -0.8}, "Au 5d": {"electrons_per_atom": 9.5, "centre_eV": -4.85, "lower_mark_eV": -6.0, "upper_mark_eV": -3.1}, "C 2p": {"electrons_per_atom": 3.3, "centre_eV": -5.43, "lower_mark_eV": -7.3, "upper_mark_eV": -3.7}, "S 3p": {"electrons_per_atom": 4.5, "centre_eV": -6.47, "lower_mark_eV": -8.6, "upper_mark_eV": -3.8}}, "states_at_the_fermi_level_per_eV_per_atom": 0.28, "mean_states_per_eV_per_atom_in_ranges_from_the_fermi_level": {"−1.5 to 0 eV": 0.41, "−0.3 to 0 eV": 0.29, "0 to 0.3 eV": 0.31, "0 to 1.5 eV": 0.46}, "shares_at_the_fermi_level_percent": {"Ta 5d": 75, "C 2p": 5, "Au 5d": 5, "S 3p": 4, "the rest": 10}, "states_at_the_fermi_level_per_eV_per_atom_of_its_element": {"Ta 5d": 0.42, "Au 5d": 0.11, "C 2p": 0.06, "S 3p": 0.093}}, "ground_state": {"method": "r²SCAN", "program": "our DFT code", "energy_above_hull_meV_per_atom": 70, "magnetic_order": "none"}, "notes_on_the_results": {"notes": ["Within 1.5 eV of the Fermi level the density of states, per eV and atom and averaged over about 0.1 eV, is highest (0.66) at +0.85 eV. Within 1.5 eV of the Fermi level it is lowest (0.28) at −0.05 eV."]}, "run_times": {"this_property": ["Our DFT code, r²SCAN single point with density of states (8 atoms, 507 k-points, 3,174-point k-mesh for the density of states): 77 s on 4 vCPUs (Intel Xeon)."]}}